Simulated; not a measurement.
{"formula": "PrAlO3", "space_group": "R-3c", "property": "the elastic constants, and the bulk, shear and Young's moduli", "method": {"name": "small strains, starting from the crystal as relaxed in vdW-DF3-opt2", "program": "VASP 6.6.1", "run_in": "vdW-DF3-opt2", "as_run": ["VASP strained the relaxed crystal, in vdW-DF3-opt2."], "in_general": "The cell is strained slightly along each independent direction, its atoms are relaxed, and the elastic constants are read from the stresses, in the ground state's own method and magnetic order. The moduli are Hill's means for a dense polycrystal at 0 K. They say how a perfect crystal gives at first, and nothing of when it yields or breaks. Our DFT code, VASP or ABINIT gives the forces and stresses, and our own scripts fit the constants to them. Outside our DFT code they also relax the atoms, and they correct VASP's stress for its cutoff.", "caveats": ["Our PAW files hold the 4f electrons of Pr in the core, as those of a trivalent ion, so its 4f moments and levels are left out unless a method treats that shell by name."]}, "notes": ["VASP strained the relaxed crystal, in vdW-DF3-opt2."], "structure": {"cell": {"a": 5.36, "c": 12.984}, "sites": [["Pr", "6a", 0, 0, 0.25], ["Al", "6b", 0, 0, 0], ["O", "18e", 0.4553, 0, 0.25]], "relaxed_in": "vdW-DF3-opt2", "starting_structure": "a calculated one from the Materials Project"}, "values": {"bulk_modulus_in_GPa": 197, "shear_modulus_in_GPa": 118, "Young's_modulus_in_GPa": 295}, "notes_on_the_results": {"notes": ["Elastic constants in GPa (atoms relaxed under strains of about 1%, x along a and y in the plane of a and b): C₁₁ = 355, C₁₂ = 134, C₁₃ = 96.8, C₃₃ = 409, C₄₄ = 124, C₁₄ = 37.2.", "A polycrystal, by Hill's mean: bulk modulus 197 GPa, shear modulus 118 GPa, Young's modulus 295 GPa, Poisson's ratio 0.25."]}, "run_times": {"this_calculation": ["The learned potential PET-OMat, finite-difference Hessian to precondition DFT's relaxation, 5 runs (10 atoms): 10 to 12 s each on 4 vCPUs (AMD EPYC), summing to 56 s.", "VASP, vdW-DF3-opt2 relaxation in a fixed cell for the elastic constants, 5 runs (10 atoms, 6×6×6 k-mesh): from 74 s (2 steps) to 3.6 min (4 steps) on 16 vCPUs, summing to 12 min.", "Together these used 3.3 vCPU-hours."]}}